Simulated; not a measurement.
{"formula": "CaV4O10", "space_group": "Aem2", "property": "surface energy and work function", "of": {"face": "(1 0 0)", "termination": "half a plane of O, with VO at 1.71 Å beneath it as cut"}, "method": {"name": "r²SCAN on a slab", "program": "dft", "known_error": "In our r²SCAN tests on four faces of Fe and Ni, work functions were 0.25 to 1.0 eV too low, and Fe's mean surface energy matched measurement; other magnets' are untested."}, "notes": ["The slab was started in the crystal's magnetic order, and no other was tried at the face.", "The surface stress is rough: in our test on one face of a metal, it went from 0.8 to 1.9 N/m with the mesh and the thickness.", "The moments are sizes, for each element's outermost atoms, however deep those lie. Each is within a sphere whose radius is about 0.4 of its atom's shortest bond, so a change in that bond at the face changes the value by that alone.", "The cut leaves half of one plane on each side, and a face that ends in a whole plane can have very different values.", "The cut breaks 5.9 V–O (1.77 Å) bonds per nm², for the two new faces together.", "The slab's atoms weren't shaken in DFT, so any distortion that orders the orbitals at the face may have been missed. In our tests with a U on six faces whose ions have a choice of orbitals, shaking lowered two surface energies, by 12 and 23%.", "The slab is bare and stoichiometric. A learned potential (PET-OMat) chose its cut and starting positions, from which r²SCAN relaxed it, with its middle held. A reconstruction may have been missed, and no other thickness was tried.", "The remaining notes are on the crystal's structure and ground state.", "Without a U, r²SCAN can turn an insulating oxide or halide with moments into a metal.", "r²SCAN can give a metal moments that are too large, or that the real one lacks, and can choose the wrong order."], "caution": "Some of these results are doubtful; see the notes after them.", "values": {"surface_energy_J_per_m2": 0.55, "work_function_eV": 6.83, "tensile_surface_stress_averaged_over_directions_N_per_m": 0.3, "outer_atoms_move_out_from_slab_middle_A": {"O": -0.16}, "moment_within_spheres_of_topmost_atoms_μB": {"V": 0.15}, "their_moment_within_spheres_in_the_crystal_μB": {"V": 0.14}}, "structure": {"cell": {"a": 11.278, "b": 7.166, "c": 9.537}, "sites": [["Ca", "4a", 0, 0, 0], ["V", "4c", 0.1538, 0.25, 0.2286], ["V", "4c", 0.1562, 0.25, 0.7342], ["V", "8d", 0.3487, 0.0005, 0.6117], ["O", "4b", 0.5, 0, 0.1605], ["O", "4c", 0.0002, 0.25, 0.1576], ["O", "4c", 0.1269, 0.25, 0.9033], ["O", "4c", 0.1281, 0.25, 0.398], ["O", "4c", 0.3189, 0.25, 0.1696], ["O", "4c", 0.3204, 0.25, 0.6705], ["O", "8d", 0.1732, 0.0011, 0.1647], ["O", "8d", 0.3477, 0.0005, 0.4464]], "relaxed_in": "r²SCAN", "starting_structure": "a calculated one from the Alexandria database", "slab": {"atoms": 60, "thickness_A": 11.3, "surface_cell": {"a": 7.17, "b": 9.54, "gamma": 90.0}}}, "ground_state": {"method": "r²SCAN", "program": "dft", "energy_above_hull_meV_per_atom": 43, "magnetic_order": "ferrimagnetic", "kind_of_order_is_decided_in_this_method": false}, "notes_on_the_results": {"notes": ["Relaxing moves O atoms by up to 2.9 Å, so the values are of a face that has rearranged, and may no longer end as it was cut.", "In r²SCAN+U (U = 1 eV on V) the crystal has a gap of 0.32 eV. Here it's relaxed and cut without the U, which our slabs keep only for closed shells, or for magnets with a clear gap. The slab's d or f electrons may still have settled in other orbitals than the crystal's, which isn't checked directly.", "The remaining notes are on the crystal's structure and ground state.", "The crystal's structure is within 0.1 Å of space group Pmm2.", "The crystal's relaxation began in space group Amm2 with 15 atoms in the primitive cell, and didn't keep that symmetry.", "Learned potentials relaxed some other structures of this formula and put them higher, and DFT didn't calculate them, so one may still be lower.", "The magnetic order is undecided, since a start with parallel spins from this structure ends lower.", "Against the structure on which the magnetic orders were first compared, the lowest one's relaxation strains the crystal by up to 21.7% and shifts atoms by up to 0.88 Å.", "Relaxed from the crystal's structure, a start with parallel spins ends as low or lower, so the magnetic order is in doubt."]}, "run_times": {"this_property": ["The learned potential PET-OMat, first guess at the structure, which DFT may not use (30 atoms): 8 s on 4 vCPUs (Intel Xeon).", "The learned potential PET-OMat, screening and relaxations of candidate slabs, 4 runs: from 2.2 min (at most 96 atoms, 1 face) to 7.7 min (at most 172 atoms, 5 faces) on 16 vCPUs (AMD EPYC), summing to 20 min.", "r²SCAN relaxation in a fixed cell, 3 runs (spin-polarised, cell with vacuum): from 4.0 min (60 atoms, 24 k-points, 9 steps) to 7.5 min (60 atoms, 28 k-points, 8 steps) on 16 vCPUs (AMD EPYC), summing to 19 min.", "r²SCAN single point, 6 runs (spin-polarised): from 2.7 min (30 atoms, 600 k-points) to 9.5 min (90 atoms, 64 k-points, cell with vacuum) on 16 vCPUs (AMD EPYC), summing to 34 min.", "Together these used 19 vCPU-hours.", "These runs were for 3 cuts of its faces together."]}}